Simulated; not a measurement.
{"reaction": "[Sr(H₂O)₉]²⁺ + Cl⁻ ⇌ [SrCl(H₂O)₇]⁺ + 2 H₂O", "what": "Binding of Cl⁻, to give Sr(II) with 1 × chloride, at a net charge of +1", "ligand": {"name": "chloride", "as_a_neutral_molecule": "HCl", "SMILES_without_its_movable_protons,_and_with_its_donors_numbered": "[Cl-:1]"}, "about": "An equilibrium in water at 25 °C and infinite dilution, of the sort that decides what wet etches, cleans and polishes dissolve and keep in solution. A complex here has one central atom, and is given in its lowest form found, with whatever number of bound waters that has. Ions and ligands are crossed to fill series, so many of these species would really precipitate, polymerise or react further, or form too slowly to be seen, and none of that is considered.", "series": ["Binding of Cl⁻, to give M(II) with 1 × chloride, at a net charge of +1", "Binding of L, with a charge of −1, to give Sr(II) with 1 × L, at a net charge of +1", "Binding of Cl⁻, to give Sr(II) with n × chloride, at a net charge of +2 − n"], "method": {"solvent": "There are two models of the water, both inside a continuum. The fuller one gives each solute 12 explicit outer waters, beyond any that are bound to its centre. The other has no outer waters. The continuum has no hydrogen bonds, and hydrates small or highly charged ions too weakly, so without outer waters a reaction that neutralises charge is often too favourable by many powers of ten.", "structures": "The learned potential OrbMol-v2, with a cheap continuum and corrections from DFT, searched the number of bound waters, the donors, the protons' places, the shape and the conformation. The lowest forms were then relaxed in B3LYP-D4 by PySCF, in C-PCM water with SMD's radii, with def2-SVP on H to F, def2-TZVP on heavier atoms (less the main groups' f functions), and diffuse functions on N, chalcogens and halogens. They were ranked by their free energy in ωB97M-V, the main method, less 8 kJ/mol for each bound water, which is our estimate of its gain from outer waters. The lowest was given outer waters, as were any close second and any likely form with one or two more bound waters, which may last only among outer ones. The lowest of those was then taken, by that method and the potential's vibrations, or by DFT's own where those were in doubt. It's used in every method. The model with no outer waters uses the form from which that cluster was begun, which needn't be its own lowest. Except under its clusters, a species is described below as it is with no outer waters.", "outer_waters": "The learned potential searched about 250 arrangements of the outer waters on that form, and B3LYP-D4 relaxed the whole of the likeliest cluster in which the solute keeps its protons and ligands. Its vibrations are from one-sided differences of DFT's forces, less the potential's estimate of their anharmonic error. A solute X has the chemical potential of X(H₂O)₁₂, less that of (H₂O)₁₂ at a twelfth of the liquid's concentration. One minimum so stands for the liquid's many arrangements. Bound waters may come off as it relaxes, which leaves more than 12 outer ones, and those further ones are subtracted at water's own chemical potential. The solute's conformation isn't searched again among the waters, so it may keep an inner hydrogen bond that they would really open. A free ligand, or an ion with only water's ligands, usually has the mean of two or three independent searches. Any CCSD(T) value with outer waters is ωB97M-V's, plus what CCSD(T) changes in the reaction without them, in which each proton is for this counted as H₃O⁺ less H₂O. There is none if a species has another form among the waters.", "free_energies": "All methods share the terms for nuclear motion: a rigid rotor with B3LYP-D4's unscaled harmonic vibrations, from differences of its forces, with Grimme's free-rotor entropy for modes under about 100 cm⁻¹. Small imaginary wavenumbers, which waters' nearly free turns often give, count as real. The terms include the spin's multiplicity and the symmetry number, which for a complex and its clusters is that of its donors on the nearest ideal polyhedron, halved if it's chiral and its ligand isn't. A linear complex has the whole molecule's, if that is larger. Other forms, conformers and orbital degeneracy aren't counted. Solutes are at 1 mol/L, and water is the pure liquid.", "energies": "Final energies are single points by PySCF, in the def2-TZVPD basis with density fitting, in SMD's continuum of water at 25 °C, with SMD18's radii for Br and I and at least 2 Å for each metal. Elements past Kr have def2's scalar-relativistic core potentials, and there is no other relativity, no spin–orbit coupling and no counterpoise correction. The second continuum is C-PCM, with 1.2 times the van der Waals radii (1.32 Å for H, and at least 2.4 Å for metals) and no surface tensions. The values in a vacuum are on the same structures. There most ions with two or more negative charges don't bind their last electrons, which only the basis holds in.", "water": "With outer waters, a water molecule's chemical potential is the step from (H₂O)₁₂ to (H₂O)₁₃, by the means of about 16 searches of each. Without them, it's that of one molecule in the continuum, at 55.34 mol/L.", "properties": "Charges, spins and Wiberg's bond orders are of ωB97M-V's orbitals in SMD, in intrinsic atomic orbitals that are built on the free atoms' Hartree–Fock orbitals. The frontier levels are that calculation's too, where the lowest empty one is often a diffuse state, and the dipole is about the centre of mass.", "tests": "Of 464 species that were searched again with twice the starts, 13 came out over 14 kJ/mol lower with outer waters, which is 2.5 powers of ten in a constant, and 13 as much higher. The largest fall was 25 kJ/mol. Of 925 searches of outer waters on ions that had several, 1 ended over 25 kJ/mol above their middle one, or the lower of two. Such a stray is left out, but wouldn't be noticed in a complex with a ligand, which nearly always has only one. In 189 reactions with no outer waters, ωB97M-V/def2-QZVPPD was 2.9 kJ/mol from the main method on average (4.2% of their free energies' mean size). In 189 reactions with no outer waters, ωB97M-V by Psi4 was 0.9 kJ/mol from the main method on average (1.3% of their free energies' mean size).", "runs": "The runs below include those on rival forms, whose warnings needn't apply to the forms that are used."}, "results": [{"model": "with 12 outer waters", "equation": "[Sr(H₂O)₉]²⁺ + Cl⁻ ⇌ [SrCl(H₂O)₇]⁺ + 2 H₂O", "known_error": "Against 553 binding constants that were measured, or follow from measured constants, ωB97M-V's values with 12 outer waters were 2.5 powers of ten off on average (50% of their mean size), with a mean error of +1.8. The other methods' average misses were: PBE0-D3(BJ) 3.3, r²SCAN-D4 2.9, CCSD(T) 2.5 (on 131). Between like-charged cases that differ only in the ion or the ligand, the 2741 changes were off by 67% of their measured mean size, and 92% of the 1754 of a power of ten or more had the right sign. Within one oxidation state, the 2708 changes were off by 67% of their measured mean size, and 92% of the 1736 of a power of ten or more had the right sign. The check of ωB97M-V, whose marks were 2 powers of ten, 50% and 85%, was missed. For the 270 with a ligand that we class, like this one, as binding by one donor, the mean error was +0.3, with a standard deviation of 1.9. For the 137 with this case's charges, the mean error was +1.3, with a standard deviation of 2.0. For the 11 with this ion, the mean error was +0.3, with a standard deviation of 3.9. For the 39 with this ligand, the mean error was −1.0, with a standard deviation of 2.0.", "scatter": "Independent searches of one solute's outer waters scatter by about 6 kJ/mol, which here is a standard deviation of about 1.4 in the value.", "log₁₀ K of binding": {"ωB97M-V": -1.6, "PBE0-D3(BJ)": 0.4, "r²SCAN-D4": -1.2}, "agreement": "The 3 methods differ in sign, and span 2.0, or 125% of ωB97M-V's value. They share the structures and the model of the water, whose errors aren't in that spread."}, {"model": "with no outer waters", "equation": "[Sr(H₂O)₉]²⁺ + Cl⁻ ⇌ [SrCl(H₂O)₇]⁺ + 2 H₂O", "known_error": "Against 553 binding constants that were measured, or follow from measured constants, ωB97M-V's values with no outer waters were 9.3 powers of ten off on average (185% of their mean size), with a mean error of +9.3. The other methods' average misses were: PBE0-D3(BJ) 10.0, r²SCAN-D4 10.1, LC-ωPBE-D3(BJ) 10.4, CCSD(T) 9.1 (on 188). Between like-charged cases that differ only in the ion or the ligand, the 2741 changes were off by 121% of their measured mean size, and 93% of the 1754 of a power of ten or more had the right sign. Within one oxidation state, the 2708 changes were off by 120% of their measured mean size, and 93% of the 1736 of a power of ten or more had the right sign. The check of ωB97M-V, whose marks were 2 powers of ten, 50% and 85%, was missed. For the 270 with a ligand that we class, like this one, as binding by one donor, the mean error was +6.9, with a standard deviation of 5.1. For the 137 with this case's charges, the mean error was +7.7, with a standard deviation of 4.2. For the 11 with this ion, the mean error was +4.6, with a standard deviation of 4.9. For the 39 with this ligand, the mean error was +8.3, with a standard deviation of 4.2.", "log₁₀ K of binding": {"ωB97M-V": 4.2, "PBE0-D3(BJ)": 5.4, "r²SCAN-D4": 4.5, "LC-ωPBE-D3(BJ)": 5.3}, "agreement": "The 4 methods agree in sign, and span 1.2, or 29% of ωB97M-V's value. They share the structures and the model of the water, whose errors aren't in that spread.", "in_another_continuum": {"ωB97M-V in C-PCM": 1.1}}], "free_energy's_parts_kJ_per_mol": {"ωB97M-V energy in a vacuum": -654.7, "ωB97M-V SMD solvation": 649.4, "B3LYP-D4 nuclear motion, with spin and symmetry": -18.7, "total with no outer waters": -23.9, "ωB97M-V change to the model with outer waters": 32.9, "total with 12 outer waters": 9.0}, "species": [{"species": "[Sr(H₂O)₉]²⁺", "spin": "singlet", "coordination_number": 9, "shape": "tricapped trigonal prismatic", "bonds_to_the_centre": [{"donor": "H₂O", "B3LYP-D4_lengths_Å": [2.649, 2.651, 2.651, 2.652, 2.655, 2.657, 2.689, 2.695, 2.705], "ωB97M-V_bond_orders": [0.05, 0.05, 0.05, 0.05, 0.05, 0.05, 0.04, 0.04, 0.04]}], "ωB97M-V_charges_e": {"Sr": 1.78, "H₂O, on average": 0.02}, "most_positive_proton": {"on": "O", "ωB97M-V_charge_e": 0.421, "B3LYP-D4_bond_length_Å": 0.969}, "ωB97M-V_levels_eV": {"highest filled": -11.911, "lowest empty": 0.243}, "ωB97M-V_dipole_D": 2.16, "ωB97M-V_SMD_solvation_energy_kJ_per_mol": -810.6, "B3LYP-D4_zero_point_energy_kJ_per_mol": 547.8, "B3LYP-D4_symmetric_stretch_of_the_bonds_to_the_centre_cm⁻¹": 219, "symmetry_number": 6, "searched": {"relaxations by the learned potential": 264, "constitutions ranked by DFT": 10, "forms that DFT began to relax": 6}, "other_forms": [{"form": "[Sr(H₂O)₈]²⁺", "spin": "singlet", "shape": "square antiprismatic", "donors": {"H₂O": 8}, "free_energy_above_it_with_no_outer_waters_kJ_per_mol": {"ωB97M-V": 1.1, "PBE0-D3(BJ)": -2.7, "r²SCAN-D4": 2.9, "LC-ωPBE-D3(BJ)": -4.3}}, {"form": "[Sr(H₂O)₇]²⁺", "spin": "singlet", "shape": "capped trigonal prismatic", "donors": {"H₂O": 7}, "free_energy_above_it_with_no_outer_waters_kJ_per_mol": {"ωB97M-V": 0.8, "PBE0-D3(BJ)": -6.0, "r²SCAN-D4": 3.9, "LC-ωPBE-D3(BJ)": -8.9}}], "forms_compared_with_outer_waters": {"about": "Each is from its own search, and as DFT left it. Their free energies are by ωB97M-V and the learned potential's vibrations, and are unsure by about 10 kJ/mol. ", "forms": [{"form": "[Sr(H₂O)₉]²⁺", "spin": "singlet", "shape": "capped square antiprismatic", "donors": {"H₂O": 9}, "free_energy_kJ_per_mol": 0}, {"form": "[Sr(H₂O)₇]²⁺", "spin": "singlet", "shape": "capped trigonal prismatic", "donors": {"H₂O": 7}, "free_energy_kJ_per_mol": 7}]}, "its_clusters_with_outer_waters": [{"hydrogen_bonds_given_to_the_outer_waters": 16, "hydrogen_bonds_taken_from_them": 8, "ωB97M-V_charge_on_them_e": 0.35, "B3LYP-D4_bonds_to_the_centre_Å": {"H₂O": [2.667, 2.672, 2.692, 2.709, 2.725, 2.726, 2.738, 2.742, 2.793]}, "ωB97M-V_chemical_potential_less_that_with_no_outer_waters_kJ_per_mol": 20.3}, {"hydrogen_bonds_given_to_the_outer_waters": 15, "hydrogen_bonds_taken_from_them": 6, "ωB97M-V_charge_on_them_e": 0.44, "B3LYP-D4_bonds_to_the_centre_Å": {"H₂O": [2.648, 2.669, 2.695, 2.701, 2.701, 2.717, 2.749, 2.789, 2.792]}, "ωB97M-V_chemical_potential_less_that_with_no_outer_waters_kJ_per_mol": 24.8}]}, {"species": "Cl⁻", "spin": "singlet", "ωB97M-V_most_negative_donor's_charge_e": -1.0, "ωB97M-V_levels_eV": {"highest filled": -8.9, "lowest empty": 2.17}, "ωB97M-V_dipole_D": 0.0, "ωB97M-V_SMD_solvation_energy_kJ_per_mol": -269.7, "B3LYP-D4_zero_point_energy_kJ_per_mol": 0.0, "symmetry_number": 1, "its_clusters_with_outer_waters": [{"hydrogen_bonds_given_to_the_outer_waters": 0, "hydrogen_bonds_taken_from_them": 4, "ωB97M-V_charge_on_them_e": -0.25, "ωB97M-V_chemical_potential_less_that_with_no_outer_waters_kJ_per_mol": -32.2}, {"hydrogen_bonds_given_to_the_outer_waters": 0, "hydrogen_bonds_taken_from_them": 4, "ωB97M-V_charge_on_them_e": -0.27, "ωB97M-V_chemical_potential_less_that_with_no_outer_waters_kJ_per_mol": -30.5}, {"hydrogen_bonds_given_to_the_outer_waters": 0, "hydrogen_bonds_taken_from_them": 4, "ωB97M-V_charge_on_them_e": -0.26, "ωB97M-V_chemical_potential_less_that_with_no_outer_waters_kJ_per_mol": -31.9}]}, {"species": "[SrCl(H₂O)₇]⁺", "spin": "singlet", "coordination_number": 8, "shape": "square antiprismatic", "bonds_to_the_centre": [{"donor": "Cl", "B3LYP-D4_lengths_Å": [3.034], "ωB97M-V_bond_orders": [0.09]}, {"donor": "H₂O", "B3LYP-D4_lengths_Å": [2.603, 2.61, 2.611, 2.614, 2.615, 2.664, 2.677], "ωB97M-V_bond_orders": [0.05, 0.05, 0.05, 0.05, 0.05, 0.04, 0.04]}], "ωB97M-V_charges_e": {"Sr": 1.77, "Cl": -0.86, "H₂O, on average": 0.01}, "most_positive_proton": {"on": "O", "ωB97M-V_charge_e": 0.425, "B3LYP-D4_bond_length_Å": 0.97}, "ωB97M-V_levels_eV": {"highest filled": -9.801, "lowest empty": 0.303}, "ωB97M-V_dipole_D": 15.94, "ωB97M-V_SMD_solvation_energy_kJ_per_mol": -369.3, "B3LYP-D4_zero_point_energy_kJ_per_mol": 431.9, "symmetry_number": 1, "searched": {"relaxations by the learned potential": 264, "constitutions ranked by DFT": 10, "forms that DFT began to relax": 6}, "other_forms": [{"form": "[SrCl(H₂O)₆]⁺", "spin": "singlet", "shape": "pentagonal bipyramidal", "donors": {"Cl": 1, "H₂O": 6}, "free_energy_above_it_with_no_outer_waters_kJ_per_mol": {"ωB97M-V": -0.4, "PBE0-D3(BJ)": -0.4, "r²SCAN-D4": 2.6, "LC-ωPBE-D3(BJ)": -4.1}}, {"form": "[SrCl(H₂O)₅]⁺", "spin": "singlet", "shape": "octahedral", "donors": {"Cl": 1, "H₂O": 5}, "free_energy_above_it_with_no_outer_waters_kJ_per_mol": {"ωB97M-V": 5.9, "PBE0-D3(BJ)": 1.7, "r²SCAN-D4": 10.6, "LC-ωPBE-D3(BJ)": -2.9}}], "B3LYP-D4_harmonic_wavenumbers_cm⁻¹": "21 31 50 54 62 69 76 79 81 83 89 91 99 104 105 122 124 144 146 171 183 185 190 199 206 212 224 226 232 237 246 251 258 341 347 358 360 368 373 377 514 550 1564 1572 1576 1578 1580 1581 1584 3611 3622 3767 3768 3770 3770 3771 3814 3814 3844 3844 3847 3848 3849", "B3LYP-D4_atoms_Å": "Sr 0.000 0.000 0.000; Cl -2.257 1.644 1.186; O 1.957 0.155 -1.728; O 1.442 -2.154 0.233; O -1.345 0.085 -2.235; O 1.904 1.069 1.431; O -0.506 -0.580 2.564; O 0.028 2.545 -0.789; O -1.659 -2.016 -0.126; H 1.911 0.783 -2.465; H 2.366 -0.641 -2.102; H 2.408 -2.120 0.311; H 1.173 -2.906 0.784; H -1.624 -0.707 -2.720; H -1.184 0.755 -2.917; H 2.212 0.656 2.253; H 2.703 1.430 1.017; H 0.148 -0.380 3.252; H -1.179 0.127 2.640; H 0.760 3.126 -0.532; H -0.716 2.798 -0.206; H -2.587 -1.859 -0.356; H -1.688 -2.673 0.587", "its_clusters_with_outer_waters": [{"hydrogen_bonds_given_to_the_outer_waters": 13, "hydrogen_bonds_taken_from_them": 7, "ωB97M-V_charge_on_them_e": 0.29, "B3LYP-D4_bonds_to_the_centre_Å": {"Cl": [3.007], "H₂O": [2.617, 2.653, 2.671, 2.68, 2.685, 2.717, 2.719]}, "ωB97M-V_chemical_potential_less_that_with_no_outer_waters_kJ_per_mol": 5.9}], "the_first_cluster's_B3LYP-D4_atoms_Å": "Sr 0.000 0.000 0.000; Cl -2.355 1.704 0.768; O 1.929 0.141 -1.909; O 1.718 -2.048 0.202; O -1.248 -0.169 -2.335; O 1.735 1.256 1.504; O -0.352 -0.940 2.475; O 0.086 2.509 -1.045; O -1.400 -2.284 -0.178; H 1.584 0.684 -2.650; H 2.059 -0.759 -2.276; H 2.648 -1.877 0.486; H 1.359 -2.731 0.808; H -1.193 -1.080 -2.696; H -0.823 0.404 -3.002; H 1.893 0.806 2.369; H 2.599 1.284 1.033; H 0.306 -0.620 3.130; H -1.236 -0.947 2.917; H 0.752 3.208 -0.818; H -0.751 2.783 -0.626; H -1.307 -2.662 -1.082; H -1.041 -2.955 0.434; O 0.103 -3.539 1.855; H -0.068 -2.668 2.295; H 0.160 -4.204 2.556; O 3.870 1.030 -0.232; H 3.261 0.781 -0.973; H 4.507 1.664 -0.593; O -0.839 -2.871 -2.810; H -1.150 -3.555 -3.421; H 0.148 -2.917 -2.803; O 1.850 -2.608 -2.432; H 1.855 -2.589 -1.440; H 2.554 -3.218 -2.698; O 1.907 4.440 -0.410; H 2.808 4.134 -0.595; H 1.804 4.355 0.571; O 4.298 -1.402 0.889; H 4.303 -0.496 0.489; H 5.003 -1.896 0.445; O -3.743 -1.149 0.829; H -3.456 -0.214 0.733; H -3.007 -1.653 0.414; O 3.888 -1.798 3.577; H 3.610 -2.723 3.662; H 4.087 -1.678 2.617; O 1.341 3.885 2.198; H 1.466 2.919 2.026; H 1.989 4.107 2.883; O 1.846 -0.066 3.883; H 2.594 -0.721 3.861; H 1.936 0.431 4.710; O 0.398 1.734 -3.603; H 0.215 2.244 -2.777; H 0.499 2.380 -4.318; O -2.905 -1.146 3.451; H -3.046 -2.008 3.871; H -3.305 -1.228 2.548"}], "run_times": ["a search by a learned potential (OrbMol-v2, with a cheap continuum), with single points by B3LYP-D4 in C-PCM water in PySCF, 3 runs (3 to 28 atoms): 18 to 457 s each on 8 vCPUs (AMD EPYC, Intel Xeon).", "relaxation of the likeliest forms by B3LYP-D4 in C-PCM water, in PySCF, 2 runs (26 to 28 atoms): 1,068 to 1,151 s each on 8 vCPUs (AMD EPYC, Intel Xeon).", "a search by a learned potential (OrbMol-v2, with a cheap continuum), with single points and forces by B3LYP-D4 in C-PCM water in PySCF, 2 runs (26 to 28 atoms): 299 to 364 s each on 8 vCPUs (AMD EPYC, Intel Xeon).", "relaxation of the likeliest forms by B3LYP-D4 in C-PCM water, in PySCF (3 atoms): 17 s on 4 vCPUs (AMD EPYC).", "vibrations by B3LYP-D4 in C-PCM water, in PySCF (3 atoms): 5 s on 4 vCPUs (AMD EPYC).", "def2-TZVPD single points in PySCF, in four functionals in SMD water, and in ωB97M-V also in C-PCM and a vacuum, 9 runs (1 to 28 atoms): 9 to 888 s each on 4 vCPUs (AMD EPYC, Intel Xeon).", "vibrations by B3LYP-D4 in C-PCM water, in PySCF, 6 runs (17 to 28 atoms): 204 to 844 s each on 16 vCPUs (AMD EPYC, Intel Xeon).", "a search of outer waters by a learned potential (OrbMol-v2, with a cheap continuum), 8 runs (37 to 64 atoms): 419 to 1,968 s each on 32 vCPUs (AMD EPYC).", "relaxation with outer waters by B3LYP-D4 in C-PCM water, in PySCF, 8 runs (37 to 64 atoms): 310 to 979 s each on 16 vCPUs (AMD EPYC, Intel Xeon).", "def2-TZVPD single points in PySCF, in three functionals in SMD water, 3 runs (59 to 64 atoms): 793 to 1,030 s each on 32 vCPUs (AMD EPYC, Intel Xeon).", "def2-TZVPD single points in PySCF, in three functionals in SMD water, 2 runs (58 atoms): 1,025 to 1,082 s each on 16 vCPUs (AMD EPYC).", "vibrations with outer waters by B3LYP-D4 in C-PCM water, in PySCF, 12 runs (37 to 64 atoms): 642 to 2,823 s each on 32 vCPUs (AMD EPYC, Intel Xeon).", "single point by B3LYP-D4 in C-PCM water, in PySCF (1 atoms): 11 s on 4 vCPUs (AMD EPYC).", "def2-TZVPD single points in PySCF, in three functionals in SMD water, 3 runs (37 atoms): 535 to 639 s each on 8 vCPUs (AMD EPYC, Intel Xeon)."]}